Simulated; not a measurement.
{"material": "amorphous SiO₂/largely crystalline HfO₂ with an oxide layer of 50% Nb and 50% P", "family": "dipole layers between amorphous silica and largely crystalline hafnia", "design": {"dopant": "P", "codopant": "Nb", "share": 50}, "added_cations_1e14_per_cm2": {"Nb": 3.63, "P": 3.63}, "method": "Learned potentials made this structure. NEP89 quenched the two films, and PET-MAD relaxed them, and then, with every mass set to 25 u, melted the middle of the stack at 5000 K, held it at 3200 K for 4.5 ps, cooled it to 1400 K in 9 ps and then to 100 K, and relaxed it. r²SCAN at 500 eV (PAW, Γ point, dipole correction) then relaxed it for up to 12 steps, towards 0.12 eV/Å. Atoms tagged 0 stayed where the potentials put them, and those tagged 2 moved as one body. The undoped stacks' and crystalline oxides' values were calculated beforehand in the DFT code, with the same PAW files. A threshold shift is the vacuum step of a blank, which is the same stack with a layer of HfO₂, less this stack's. In trials with P alone, no chain of bonds joined the silica to the hafnia in 3 of 16 cells. The shift of such a cell is that of two separate faces with the oxide between them, and not of a bonded gate stack.", "check_against_measurements": "This method missed its check: for six elements, differences between mean shifts were 0.32 V off, where 0.25 was allowed and predicting no change gives 0.44. That supports a large change's direction, and not its size. The other quantities are unchecked. No measured shift was compared for Nb. No measured shift was compared for P.", "limits": "There is no silicon channel, gate metal or fixed charge, and the layer was put at the interface by hand. The potentials have no explicit long-range electrostatics. PET-MAD's energies favour large dipoles more than r²SCAN's do, so it probably exaggerates differences between layers. The slab's free faces can set its gap. The melt's height is fixed by an assumed volume for each oxide, which the added thickness mostly repeats.", "note": "This is one small glass. Its step scatters from glass to glass by 0.6 to 1.2 V, depending on the layer, so only the mean of many is a prediction. A state's shares are as the DFT code divides it among the atoms, and another division would give other shares.", "zero_of_the_shifts": "The blank only adds HfO₂ to HfO₂, which should shift nothing, yet its vacuum step lies 0.26 ± 0.05 V from that of the stack with no layer, for an unknown cause. So the zero of these shifts is unsure by about that much, and those from the blank were mostly more negative than the measured ones.", "threshold_shift_of_all_cells_V": {"mean": -0.368, "standard_error": 0.099, "cells": 125, "mean_from_the_stack_with_no_layer": -0.098}, "r2SCAN": {"vacuum_step_hafnia_less_silica_eV": -0.302, "slab_gap_eV": 2.482, "highest_filled_state_shares": {"O": 0.96, "Si": 0.0, "Hf": 0.04, "P": 0.0, "Nb": 0.0}, "lowest_empty_state_shares": {"O": 0.3, "Si": 0.0, "Hf": 0.01, "P": 0.01, "Nb": 0.68}, "threshold_shift_V": -1.257, "largest_force_left_eV_per_angstrom": 0.064, "dopants": {"Nb": {"effective_coordination_number": 4.07, "oxygen_bond_angstrom": 1.866, "share_of_its_oxygens_on_Si": 0.12, "share_of_its_oxygens_on_Hf": 0.56}, "P": {"effective_coordination_number": 3.91, "oxygen_bond_angstrom": 1.537, "share_of_its_oxygens_on_Si": 0.33, "share_of_its_oxygens_on_Hf": 0.33}}, "Si_O_Si_bridges": 43, "oxygens_on_one_Si": 10, "O_O_bonds": 0}, "structure_from_the_learned_potentials": {"cell_angstrom": [10.5, 10.5, 30.0], "elements": "O O Si O O O O Si Si O O Si O O O Si O O Si Si Si O O Si O O O Si O O Si Si O O O O O Si Si O O O Si Si O O Si O O Si O O O O O O O O O Si O Si Si O O O O Si Si O O Si O Hf O Hf O Hf Hf O O Hf Hf O O O O Hf O O O O O O O Hf O Hf O Hf O Hf O O Hf O O Hf O O O Hf O Hf O O O O O Hf O O O Hf O O O O Hf Hf O Hf Hf Hf O O O Hf O O O O O Hf O O P Nb O O O O O O Nb O P O P O O P O Nb O O O O O O O Nb", "tags": "0111010001010011100100100000110011000100101011101110101000011010111101111122111211212222112221121111121221112222222211111211121212211212222112221111111111111111111111111111", "positions_angstrom": [[2.293, 9.936, 7.093], [5.063, 9.51, 12.076], [3.928, 0.136, 11.552], [0.722, 2.741, 11.846], [10.026, 10.475, 7.298], [4.885, 6.308, 17.288], [7.614, 9.796, 5.989], [3.198, 8.731, 6.498], [0.568, 2.601, 8.566], [3.452, 1.22, 12.612], [9.346, 1.275, 5.201], [5.487, 9.992, 15.301], [1.461, 1.271, 8.574], [9.196, 4.045, 5.333], [6.362, 1.728, 12.634], [6.124, 6.302, 9.657], [5.521, 9.893, 16.931], [6.15, 9.936, 8.145], [1.002, 10.329, 7.992], [7.546, 0.828, 11.906], [3.392, 6.002, 7.375], [3.493, 7.612, 7.651], [5.333, 5.158, 10.591], [0.441, 7.893, 5.698], [5.853, 1.203, 6.183], [0.282, 7.858, 7.34], [1.754, 5.787, 7.441], [6.083, 5.442, 6.64], [8.314, 8.169, 14.548], [4.562, 0.63, 10.143], [0.398, 6.431, 8.15], [9.341, 2.633, 6.122], [5.374, 7.692, 10.154], [3.022, 3.835, 11.074], [2.081, 8.043, 5.426], [0.166, 2.857, 7.024], [4.703, 9.292, 6.017], [2.814, 4.59, 9.647], [6.062, 10.117, 6.528], [10.09, 9.16, 5.117], [1.897, 8.092, 14.996], [6.029, 2.026, 8.644], [5.008, 7.917, 11.732], [9.2, 10.286, 5.893], [0.876, 9.341, 9.271], [1.46, 3.837, 9.106], [1.117, 9.476, 10.849], [9.614, 5.577, 7.554], [0.173, 0.192, 11.358], [1.791, 3.906, 12.169], [9.894, 2.258, 9.643], [6.267, 6.156, 8.083], [2.521, 6.159, 10.094], [4.55, 5.86, 6.174], [2.657, 9.759, 11.137], [10.116, 6.56, 5.186], [7.469, 5.895, 5.867], [5.995, 3.833, 6.644], [8.076, 2.392, 7.102], [5.948, 0.565, 9.33], [3.538, 7.482, 12.37], [9.087, 5.544, 5.978], [10.199, 1.741, 11.161], [3.85, 4.76, 8.344], [0.881, 8.015, 11.546], [1.032, 5.373, 12.047], [7.48, 6.087, 10.622], [1.15, 6.538, 10.928], [6.465, 2.39, 7.126], [7.136, 0.372, 10.431], [0.083, 6.458, 9.707], [6.44, 5.502, 11.781], [6.622, 4.148, 21.356], [5.41, 7.156, 19.074], [4.727, 0.49, 22.874], [8.219, 1.751, 24.452], [8.804, 5.9, 18.958], [2.6, 2.388, 18.284], [3.117, 2.035, 14.452], [6.465, 2.902, 24.881], [3.645, 5.828, 14.797], [2.34, 5.522, 19.734], [9.965, 4.337, 23.35], [3.741, 4.149, 18.589], [4.726, 5.739, 22.868], [9.972, 0.461, 24.827], [1.216, 0.495, 22.869], [4.721, 6.999, 24.45], [1.204, 3.93, 18.983], [8.757, 3.176, 18.394], [9.975, 8.152, 24.879], [8.222, 8.467, 23.066], [4.724, 8.466, 23.061], [6.382, 2.577, 17.138], [0.787, 1.564, 18.668], [4.72, 1.752, 24.452], [2.977, 3.053, 16.367], [4.969, 3.667, 20.283], [6.391, 9.926, 21.258], [10.248, 10.437, 19.166], [1.204, 1.096, 15.047], [1.217, 1.752, 24.451], [6.015, 5.229, 19.368], [1.216, 3.219, 23.06], [1.218, 7.002, 24.446], [2.981, 9.653, 21.233], [9.667, 1.583, 20.594], [7.72, 0.811, 20.76], [6.476, 0.461, 24.824], [4.719, 3.213, 23.058], [2.968, 5.71, 24.812], [9.972, 9.589, 23.353], [8.215, 5.745, 22.869], [2.968, 4.332, 23.347], [8.216, 3.218, 23.062], [1.211, 5.742, 22.866], [3.619, 1.942, 20.02], [1.146, 8.934, 18.836], [9.607, 4.333, 21.035], [1.321, 8.04, 16.986], [6.749, 7.336, 20.58], [2.969, 8.149, 24.878], [3.266, 4.431, 21.141], [4.587, 0.305, 20.781], [10.312, 9.477, 21.0], [6.47, 5.71, 24.826], [7.936, 4.941, 16.373], [6.469, 8.151, 24.883], [3.554, 5.108, 16.706], [6.475, 9.585, 23.355], [8.227, 0.494, 22.871], [1.461, 8.349, 20.756], [7.713, 5.69, 20.682], [6.468, 4.336, 23.352], [3.494, 7.135, 19.865], [9.967, 2.903, 24.879], [2.969, 0.46, 24.82], [8.221, 6.999, 24.454], [2.968, 2.901, 24.878], [2.054, 6.186, 17.483], [8.31, 10.459, 19.087], [1.221, 8.469, 23.056], [9.966, 5.711, 24.822], [2.972, 9.585, 23.353], [2.298, 3.654, 13.65], [8.786, 1.83, 11.94], [6.352, 2.983, 13.584], [10.077, 3.191, 19.662], [7.052, 7.705, 17.783], [6.084, 1.836, 20.323], [4.731, 9.464, 19.133], [7.487, 2.82, 14.581], [0.832, 6.566, 20.343], [7.926, 9.949, 12.725], [8.37, 6.573, 17.32], [3.448, 0.625, 17.722], [10.407, 0.62, 15.669], [9.972, 7.371, 16.815], [4.196, 9.818, 17.727], [5.009, 8.54, 14.736], [0.14, 10.074, 16.779], [8.217, 9.585, 14.22], [5.957, 6.848, 12.587], [7.921, 3.047, 16.563], [9.552, 10.418, 14.5], [9.5, 1.738, 16.185], [4.99, 3.165, 14.168], [4.434, 0.599, 14.968], [3.326, 8.726, 17.154], [6.776, 4.235, 12.72], [7.059, 10.345, 14.97], [3.483, 7.533, 14.257]]}, "structure_after_r2SCAN": {"cell_angstrom": [10.5, 10.5, 30.0], "elements": "O O Si O O O O Si Si O O Si O O O Si O O Si Si Si O O Si O O O Si O O Si Si O O O O O Si Si O O O Si Si O O Si O O Si O O O O O O O O O Si O Si Si O O O O Si Si O O Si O Hf O Hf O Hf Hf O O Hf Hf O O O O Hf O O O O O O O Hf O Hf O Hf O Hf O O Hf O O Hf O O O Hf O Hf O O O O O Hf O O O Hf O O O O Hf Hf O Hf Hf Hf O O O Hf O O O O O Hf O O P Nb O O O O O O Nb O P O P O O P O Nb O O O O O O O Nb", "tags": "0111010001010011100100100000110011000100101011101110101000011010111101111122111211212222112221121111121221112222222211111211121212211212222112221111111111111111111111111111", "positions_angstrom": [[2.293, 9.936, 7.093], [5.155, 9.419, 12.059], [4.015, 0.038, 11.563], [0.801, 2.723, 11.866], [10.026, 10.475, 7.298], [5.285, 6.025, 17.366], [7.614, 9.796, 5.989], [3.198, 8.731, 6.498], [0.568, 2.601, 8.566], [3.563, 1.09, 12.661], [9.346, 1.275, 5.201], [5.751, 9.92, 15.322], [1.461, 1.271, 8.574], [9.196, 4.045, 5.333], [6.478, 1.656, 12.677], [6.176, 6.228, 9.669], [5.804, 9.742, 16.944], [6.15, 9.936, 8.145], [1.002, 10.329, 7.992], [7.653, 0.783, 11.912], [3.392, 6.002, 7.375], [3.493, 7.612, 7.651], [5.432, 5.05, 10.598], [0.441, 7.893, 5.698], [5.853, 1.203, 6.183], [0.282, 7.858, 7.34], [1.754, 5.787, 7.441], [6.083, 5.442, 6.64], [8.523, 8.028, 14.382], [4.634, 0.602, 10.178], [0.398, 6.431, 8.15], [9.341, 2.633, 6.122], [5.4, 7.593, 10.172], [3.078, 3.792, 11.058], [2.081, 8.043, 5.426], [0.166, 2.857, 7.024], [4.703, 9.292, 6.017], [2.831, 4.564, 9.652], [6.062, 10.117, 6.528], [10.09, 9.16, 5.117], [2.155, 7.958, 15.088], [6.029, 2.026, 8.644], [5.085, 7.821, 11.759], [9.2, 10.286, 5.893], [0.905, 9.329, 9.263], [1.476, 3.827, 9.101], [1.188, 9.445, 10.838], [9.614, 5.577, 7.554], [0.277, 0.186, 11.346], [1.895, 3.857, 12.207], [9.922, 2.262, 9.668], [6.267, 6.156, 8.083], [2.574, 6.134, 10.11], [4.55, 5.86, 6.174], [2.739, 9.691, 11.098], [10.116, 6.56, 5.186], [7.469, 5.895, 5.867], [5.995, 3.833, 6.644], [8.076, 2.392, 7.102], [6.0, 0.564, 9.342], [3.645, 7.39, 12.452], [9.087, 5.544, 5.978], [10.282, 1.73, 11.174], [3.85, 4.76, 8.344], [0.939, 7.988, 11.537], [1.136, 5.332, 12.078], [7.556, 6.022, 10.596], [1.207, 6.499, 10.952], [6.465, 2.39, 7.126], [7.209, 0.372, 10.426], [0.139, 6.417, 9.719], [6.554, 5.407, 11.776], [6.999, 3.852, 21.434], [5.82, 6.867, 19.157], [5.125, 0.158, 22.958], [8.617, 1.42, 24.537], [9.208, 5.635, 19.048], [2.964, 2.133, 18.346], [3.311, 1.932, 14.489], [6.863, 2.571, 24.966], [3.934, 5.716, 14.903], [2.74, 5.248, 19.84], [10.363, 4.005, 23.435], [4.12, 3.885, 18.643], [5.124, 5.408, 22.953], [10.37, 0.129, 24.911], [1.613, 0.163, 22.954], [5.119, 6.667, 24.534], [1.597, 3.668, 19.073], [9.135, 2.94, 18.398], [10.372, 7.821, 24.964], [8.62, 8.136, 23.151], [5.122, 8.135, 23.146], [6.69, 2.359, 17.23], [1.137, 1.324, 18.722], [5.118, 1.42, 24.537], [3.257, 2.846, 16.423], [5.371, 3.37, 20.33], [6.765, 9.607, 21.328], [10.59, 10.184, 19.217], [1.454, 0.911, 15.053], [1.614, 1.42, 24.536], [6.427, 4.945, 19.434], [1.614, 2.887, 23.145], [1.616, 6.671, 24.531], [3.393, 9.337, 21.312], [10.026, 1.299, 20.623], [8.103, 0.489, 20.86], [6.873, 0.13, 24.909], [5.116, 2.882, 23.142], [3.366, 5.378, 24.896], [10.37, 9.258, 23.438], [8.612, 5.413, 22.954], [3.365, 4.001, 23.432], [8.614, 2.886, 23.147], [1.608, 5.411, 22.951], [4.04, 1.634, 20.022], [1.508, 8.696, 18.893], [10.0, 4.015, 21.1], [1.659, 7.767, 17.084], [7.164, 7.038, 20.658], [3.367, 7.818, 24.962], [3.68, 4.116, 21.206], [4.984, 0.006, 20.861], [10.673, 9.207, 21.061], [6.867, 5.378, 24.91], [8.275, 4.718, 16.456], [6.867, 7.82, 24.968], [3.916, 4.883, 16.778], [6.872, 9.253, 23.44], [8.625, 0.162, 22.956], [1.829, 8.109, 20.831], [8.109, 5.386, 20.778], [6.865, 4.005, 23.437], [3.913, 6.841, 19.927], [10.364, 2.572, 24.964], [3.367, 0.129, 24.905], [8.618, 6.668, 24.538], [3.366, 2.57, 24.962], [2.417, 5.943, 17.576], [8.662, 10.151, 19.165], [1.619, 8.137, 23.14], [10.363, 5.379, 24.906], [3.37, 9.254, 23.437], [2.44, 3.544, 13.666], [8.877, 1.803, 11.958], [6.514, 2.917, 13.621], [10.448, 2.915, 19.688], [7.428, 7.47, 17.863], [6.49, 1.537, 20.442], [5.077, 9.229, 19.159], [7.642, 2.739, 14.615], [1.245, 6.311, 20.456], [8.096, 9.914, 12.703], [8.734, 6.314, 17.428], [3.664, 0.312, 17.74], [10.666, 0.401, 15.676], [10.306, 7.131, 16.868], [4.505, 9.559, 17.765], [5.243, 8.491, 14.722], [0.413, 9.873, 16.793], [8.447, 9.464, 14.17], [6.057, 6.747, 12.587], [8.215, 2.828, 16.607], [9.821, 10.224, 14.478], [9.738, 1.515, 16.17], [5.147, 3.137, 14.187], [4.738, 0.572, 14.998], [3.705, 8.407, 17.199], [6.934, 4.156, 12.722], [7.34, 10.22, 14.995], [3.733, 7.414, 14.348]]}, "run_times": ["melt and quench of 2 cells with the learned potential PET-MAD, 64 runs (172 atoms): 2,159 to 6,848 s each on 4 vCPUs (AMD EPYC, Intel Xeon).", "r²SCAN relaxation, 127 runs (172 atoms): 137 to 785 s each on 16 vCPUs (AMD EPYC, Intel Xeon).", "HSE06 single point, 4 runs (172 atoms): 536 to 922 s each on 16 vCPUs (AMD EPYC, Intel Xeon)."]}